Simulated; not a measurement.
{"step": "Zr(CH3)(Cp)* → Zr(CH3)* + (Cp)*", "abbreviations": {"Cp": "cyclopentadienyl, C5H5"}, "face": "D0₂₃-ZrAl₃(110)", "about": "Part of a network of reactions for the thermal atomic layer deposition of ZrAl3 on itself. The slab was cut from the crystal at rev-vdW-DF2's lattice (a = 4.007, c = 17.296 Å), and is 8.6 Å thick, with its lowest 57% of atoms held and Al outermost. In rev-vdW-DF2 it had the lowest surface energy of 26 endings of 5 low-index faces that aren't polar, each in its smallest cell, at chemical potentials midway between those of the film's equilibria with its two neighbouring solids. In rev-vdW-DF2's tests of this slab with Cl, CO and an adatom, a finer k-mesh than the energies' moved an energy of adsorption by up to 0.03 eV (1.9%), a wider cell (where the site was the same) by 0.01 eV (0.7%), and more held layers by 0.05 eV (3.6%), where the percentages are of those energies' mean size. The film is taken to be this form of the crystal, though it may grow in another, or be amorphous.", "method": "Plane-wave PAW DFT in our DFT code. rev-vdW-DF2 made the structures and vibrations, from starts that learned potentials proposed, and r²SCAN+rVV10, optB88-vdW and RPBE are single points on those structures. optB88-vdW is close kin to rev-vdW-DF2, so their agreement shows little, and RPBE has no dispersion, so it binds large fragments too weakly. A star marks what is adsorbed. Each fragment is alone in its cell on a clean face, where a film that grows is crowded and rough. Energies are electronic, with no zero-point energy unless they say so. The slab is Al66Zr18, with its lowest 48 atoms held, in a cell of 1.47 nm² by 27.5 Å, with a dipole correction. Its k-mesh is 2×2 shifted for structures and 3×3 shifted for energies, which are extrapolated from a Gaussian smearing of 0.2 eV. Each energy had a search for lower electronic states. rev-vdW-DF2's also tested for a magnet, and the other methods have spin only where it found one. Wavenumbers are with the slab held still, so by the reduced mass the stretch of a bond to one of its atoms is too low, by up to about half where that atom is much the lighter. Reactants and products are each at their lowest found, and apart, from runs that aren't among those timed here. Atoms count as bonded within 1.22 times the sum of their covalent radii plus 0.1 Å, and hollows of different stacking aren't told apart.", "search": "The learned potential PET-MAD began 32 scans, and refined the lowest. Another learned potential climbed from 32 copies of the lowest tops. DFT tried 3 of the lowest paths, and a lower one may exist. Moves between sites and conformers are taken to be faster than the step. One calculator jumped between all these structures, which is the likely cause of any warning on its trajectory's energy.", "known_errors": ["Against 15 barriers of small molecules on Ru, Rh, Ir and NiAl, derived from measurements (three are those of functionals that match molecular beams, one of them RPBE), the mean absolute error was 0.41 eV (46% of the mean size) in rev-vdW-DF2, 0.50 (55%) in r²SCAN+rVV10, 0.35 (39%) in optB88-vdW and 0.16 (18%) in RPBE. On average rev-vdW-DF2 put the 7 from the gas 0.56 eV (77%) too low, the 5 splittings on the surface 0.29 eV (31%) too low and the 3 recombinations 0.28 eV (22%) too high. In rev-vdW-DF2, 29 differences between them of over 0.2 eV (0.87 on average) were 58% off, and 86% had the right sign. So rev-vdW-DF2 missed our pass mark (0.2 eV and 25%, with differences under 50% off and 85% right in sign). RPBE met it. Trends between faces are barely tested. No measured case had a halogen, a precursor or a large ligand, or was on Mo or a silicide.", "In all 26 whole reactions that were checked against tabulated enthalpies (of metal halides, carbonyls and RuO₄), all four methods put the way from the gaseous precursor to the film too far uphill, by a mean 1.6 to 1.9 eV a molecule (47% to 57% of the mean size). Their spread doesn't show this error, and how it's shared among the steps is unknown.", "A random 162 steps were searched again on PET-MAD alone, about three times as hard and from another seed. In rev-vdW-DF2 its top was over 0.1 eV lower (about 14% of a typical barrier) in 24, and that much higher in 11. Only 10 of the lower ones were converged saddles that lead to the products, and those were at most 0.5 eV lower.", "As a test of the program alone, VASP made r²SCAN+rVV10 single points on the same structures for 1099 steps of smaller fragments without spin. Its barriers differed from our DFT code's by a mean 0.004 eV (0.6% of their mean size), and by at most 0.03."], "outcome": "The top is a saddle that was converged on DFT's forces, with a negative curvature along its mode. DFT relaxations from its two sides gave the structures before and after it. Those could stop at 0.05 eV/Å, so either may be a shelf and no true minimum.", "top_above_the_reactants_eV": {"rev-vdW-DF2": 2.4, "r²SCAN+rVV10": 2.63, "optB88-vdW": 2.33, "RPBE": 2.32, "range": "0.31 eV, 13% of their mean size (0.30 eV without RPBE)"}, "reaction_energy_eV": {"rev-vdW-DF2": 1.54, "r²SCAN+rVV10": 1.65, "optB88-vdW": 1.48, "RPBE": 1.29, "range": "0.36 eV, 24% of their mean size (0.17 eV without RPBE)", "signs": "agree"}, "rates": {"about": "By transition-state theory, at kT/h over the highest in free energy of the top and the two sides, with no tunnelling, diffusion or count of equivalent paths. Where two fragments meet, a constant is per site, and is to be multiplied by both coverages. The adsorbate's atoms vibrate harmonically on a rigid slab, with imaginary modes and those under 50 cm⁻¹ raised to that, which understates the entropy of what is loosely bound.", "°C": [200, 300, 400], "forward": {"rev-vdW-DF2_zero_point_change_to_the_top_eV": -0.12, "rev-vdW-DF2_prefactor_over_the_top_at_300_°C_per_s": "6.7e+13", "log10_rate_constant_per_s": {"rev-vdW-DF2": [-10.6, -6.2, -3.1], "r²SCAN+rVV10": [-13.0, -8.2, -4.9], "optB88-vdW": [-9.8, -5.6, -2.6], "RPBE": [-9.7, -5.5, -2.5], "range": [3.3, 2.7, 2.4], "range_without_RPBE": [3.2, 2.6, 2.3]}}, "backward": {"rev-vdW-DF2_zero_point_change_to_the_top_eV": -0.02, "rev-vdW-DF2_prefactor_over_the_top_at_300_°C_per_s": "5.2e+11", "log10_rate_constant_per_s": {"rev-vdW-DF2": [2.7, 4.3, 5.4], "r²SCAN+rVV10": [1.4, 3.2, 4.5], "optB88-vdW": [2.9, 4.4, 5.5], "RPBE": [1.0, 2.8, 4.2], "range": [1.9, 1.6, 1.3], "range_without_RPBE": [1.5, 1.2, 1.0]}}}, "in_rev-vdW-DF2": {"apart": {"Zr(CH3)(Cp)*": "Zr to 5 Al; C to 1 Al", "Zr(CH3)*": "Zr to 5 Al", "(Cp)*": "C to 1 Al (×2)"}, "along_the_path": {"before": {"eV_against_the_top_on_the_structures_mesh": -2.41, "parting_Zr1–C6_Å": 2.52, "bonded": "Zr to 5 Al; C to 1 Al"}, "top": {"eV_against_the_top_on_the_structures_mesh": 0.0, "parting_Zr1–C6_Å": 3.12, "bonded": "Zr to 5 Al; C to 1 Al"}, "after": {"eV_against_the_top_on_the_structures_mesh": -0.83, "parting_Zr1–C6_Å": 5.32, "bonded": "Zr to 5 Al; C to 1 Al (×2)"}}, "at_the_top": {"bonds_to_the_slab_Å": {"Zr1–Al(s)": [2.76, 2.87, 2.88, 2.93, 2.94], "C6–Al(s)": [2.42]}, "own_bonds_Å": {"Zr1–C2": 2.25, "C6–C8": 1.45, "C8–C10": 1.38, "C10–C12": 1.44, "C6–C14": 1.44, "C12–C14": 1.41}, "bader_charge_e": -0.0, "bader_charges_e": {"Zr1": 1.22, "C2": -0.52, "C6": -0.35, "C8": -0.08, "C10": -0.05, "C12": -0.22, "C14": -0.1}, "work_function_eV": {"clean": 4.21, "with_it": 4.33}, "largest_move_of_a_slab_atom_Å": 0.4, "wavenumbers_cm-1": "66i 59 64 81 98 118 128 131 138 145 171 196 305 393 472 567 580 658 704 739 785 809 836 854 968 990 1033 1047 1085 1097 1228 1303 1336 1357 1370 1384 1444 2868 2956 2996 3021 3048 3105 3111 3124", "structure_Å": "Zr1 0.00 0.00 1.25; C2 -0.45 -0.05 3.45; H3 -1.20 -0.86 3.53; H4 0.36 -0.27 4.16; H5 -0.96 0.88 3.79; C6 2.80 -0.79 2.36; H7 2.39 0.16 2.71; C8 2.27 -2.10 2.71; H9 1.24 -2.31 2.99; C10 3.30 -3.02 2.66; H11 3.20 -4.09 2.87; C12 4.52 -2.34 2.33; H13 5.52 -2.71 2.57; C14 4.21 -0.97 2.18; H15 4.94 -0.16 2.06; Al(s) -0.03 0.06 -1.51; Al(s) -2.57 0.58 0.10; Al(s) -0.58 2.57 0.11; Al(s) 0.53 -2.47 -0.24; Al(s) 2.60 -0.51 -0.03"}}, "run_times": ["a search for a fragment's poses with the learned potential PET-MAD (99 atoms): 1,359 s on 16 vCPUs (Intel Xeon).", "a search for a step's saddles with the learned potential PET-MAD (99 atoms): 2,138 s on 16 vCPUs (AMD EPYC).", "rev-vdW-DF2 search for a saddle and its ends in our DFT code, with the learned potential PET-MAD choosing the steps, 2 runs (99 atoms): 651 to 1,113 s each on 16 vCPUs (AMD EPYC, Intel Xeon).", "rev-vdW-DF2 relaxation of a slab in our DFT code (84 atoms): 34 s on 16 vCPUs (Intel Xeon).", "rev-vdW-DF2 single point on a slab in our DFT code, with a search for lower electronic states, 3 runs (84 to 99 atoms): 20 to 360 s each on 16 vCPUs (AMD EPYC, Intel Xeon).", "r²SCAN+rVV10 single point on a slab in our DFT code, with a search for lower electronic states, 2 runs (84 to 99 atoms): 112 to 164 s each on 16 vCPUs (AMD EPYC).", "optB88-vdW single point on a slab in our DFT code, with a search for lower electronic states, 2 runs (84 to 99 atoms): 46 to 71 s each on 16 vCPUs (AMD EPYC).", "RPBE single point on a slab in our DFT code, with a search for lower electronic states, 2 runs (84 to 99 atoms): 30 to 83 s each on 16 vCPUs (AMD EPYC, Intel Xeon).", "searches for saddles and their ends with a learned potential, and not DFT (99 atoms): 40 s on one shared H100.", "rev-vdW-DF2 force constants of an adsorbate by finite differences in our DFT code, 3 runs (99 atoms): 366 to 1,248 s each on 16 vCPUs (AMD EPYC, Intel Xeon)."]}